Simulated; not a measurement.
{"formula": "Zr2PdCu3In2", "space_group": "P-4m2", "property": "optical response and colour of a metal", "method": {"name": "r²SCAN", "program": "dft", "known_error": "In our tests on 21 metals, its reflectance near 633 nm missed the measured one by 4 percentage points in the median, but by 19 to 28 in copper, TiN and AuAl₂, and in an earlier test by 38 in VN."}, "notes": ["The spectrum is that of independent particles, without local fields or spin–orbit coupling. The free electrons' damping isn't calculated, but taken as 0.1 eV. The transitions between bands are smeared by 0.1 eV, and their lifetimes, which would smooth peaks and dips, are left out.", "A reflectance is a flat surface's at normal incidence, and the colour is that of its mirror reflection in daylight. They and ε are means over polarisations. The film is free-standing and has that mean ε, and the sunlight is AM1.5G. The sphere is far smaller than the wavelength, and a value for a range is a mean over photon energy. The dip is the lowest clear local minimum from 390 to 750 nm, and its place is only rough.", "r²SCAN puts the filled d bands of Cu too high, so any transitions from them begin too low, in a true metal by some tenths of an eV.", "The lowest plasmon is taken as the first energy at which ε₁ rises through zero with an ε₂ under 2, or under 5 if that zero is sharp. The strongest peak of energy loss can lie far higher. Over 8 eV ε₁ often grazes zero, so the plasmon can be many eV wide, and another zero could have counted. Its energy hasn't been tested against measurement."], "structure": {"cell": {"a": 4.553, "c": 6.444}, "sites": [["Zr", "2g", 0, 0.5, 0.2538], ["Pd", "1a", 0, 0, 0], ["Cu", "1b", 0.5, 0.5, 0], ["Cu", "1c", 0.5, 0.5, 0.5], ["Cu", "1d", 0, 0, 0.5], ["In", "2g", 0, 0.5, 0.7454]], "relaxed_in": "r²SCAN", "starting_structure": "a calculated one from the Open Quantum Materials Database"}, "values": {"unscreened_plasma_energy_of_free_electrons_eV": 3.96, "polarisation_of_plasmon_and_onset": "none, as they are those of the mean ε", "lowest_plasmon_eV": 13.66, "interband_onset_eV": null, "reflectance_percent": {"450 nm": 40, "550 nm": 40, "633 nm": 48, "650 nm": 49}, "permittivity_at_633_nm": {"ε1": 1.0, "ε2": 15}, "dip_in_reflectance": {"wavelength_nm": 500, "reflectance_percent": 37}, "interband_ε2": {"0.5 eV": 34, "0.75 eV": 24, "1 eV": 21, "1.25 eV": 21, "1.5 eV": 20, "2 eV": 14, "3 eV": 13, "5 eV": 15}, "colour_CIELAB": {"L*": 70, "a*": 6, "b*": 2, "C*": 7}, "sunlight_absorbed_by_an_opaque_piece_percent": 50, "daylight_through_a_10_nm_film_percent": 35, "width_of_hyperbolic_range_eV": 0.0, "absorption_of_a_small_sphere_in_water_um2_per_um3": {"400 to 700 nm": 14, "700 to 1350 nm": 6.3}, "mean_interband_ε2_from_800_to_2500_nm": 23}, "ground_state": {"method": "r²SCAN", "program": "dft", "energy_above_hull_meV_per_atom": 0, "magnetic_order": "none"}, "notes_on_the_results": {"notes": ["The free electrons' plasma energy is 3.96 eV (3.9 across c and 4.0 along c). The mean ε₁ first rises through zero at 0.99 eV, but with an ε₂ of 23 that is too damped to count as a plasmon. The lowest zero that is sharp, or has little loss, is the plasmon at 13.66 eV.", "Up to 8 eV, the mean ε₂ of the transitions between bands has a local peak of 17 at 3.8 eV. It is already over 1 at 0.3 eV, the lowest energy that is looked at, so no onset is given. A clear window, in which it stays under 1 just above the plasmon, is looked for only where the plasmon lies under 5 eV.", "Between 0.5 and 5 eV, a small sphere of it in water absorbs with its most prominent peak at 2.28 eV, where its cross-section for each volume is 16 μm² per μm³ and ε is 3.2 + 11i for the polarisation that absorbs most. By 5 eV that cross-section has risen further, to 36. The sphere's plasmon needs ε₁ near −3.5 and a small ε₂.", "From 0.93 eV to 1.01 eV, ε₁ is negative for one polarisation and positive for another. But to count as hyperbolic it has to be larger in size than ε₂ in both, and no such range is 0.05 eV wide. Within that stretch it comes nearest at 0.97 eV, where ε is −1.4 + 23i across c and 1.3 + 23i along c."]}, "run_times": {"this_property": ["r²SCAN single point with independent-particle optics (8 atoms, 490 k-points, 245-point k-mesh for the optics, 120 bands, k·p interpolation between the k-points): 89 s on 4 vCPUs (AMD EPYC)."]}}